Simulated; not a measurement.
{"material": "TaRuTe4", "space_group": "Pmn2_1 (31)", "method": "Plane-wave PAW DFT in our DFT code, on a perfect, fully ordered crystal, which may really be disordered, or stable only at another pressure or temperature. The main method, r²SCAN, relaxed it at 0 K within its space group, and searched its primitive cell for a lower electronic or magnetic state. Its Fermi surface is in r²SCAN, PBEsol, LAK (the meta-GGA of Lebeda, Aschebrock and Kümmel), HSE06 and r²SCAN with spin–orbit coupling, all from that structure and any moments, with no further search. Spin–orbit coupling is left out unless it's named. The interpolated bands were cut into sheets at a row of energies, for a thermal mean at 295 K, and Chambers's formula was summed over the electrons' semiclassical orbits on them, without magnetic breakdown. Except in any section on phonons, the scattering isn't calculated. Every state is assumed to have either the same mean free path λ or the same relaxation time, whose size then cancels from the weak-field Hall coefficient. In r²SCAN with spin–orbit coupling the sheets are the program's coarser ones, since the run with the usual ones failed. The Hall tensors for assumed scattering in r²SCAN, PBEsol, LAK, HSE06 and r²SCAN with spin–orbit coupling, at 295 and 0 K, and any bands' parts of them, come instead from further runs, in which our own code summed the weak-field limit of Chambers's formula over the sheets' triangles, with no orbits. Those sheets were cut at the usual accuracy.", "definitions": "The Hall tensor R is that of E = (R B) × J, and is negative for electrons. Its mean is a third of its trace. The Hall density is 1/|eR|, from that mean, and counts the carriers only for a single round pocket. ρλ is the resistivity times an equal path, and its mean is that of the mean conductivity. The Hall mobility is the size of the mean R over the mean resistivity, so in an anisotropic metal it mixes directions. It's left out where the anisotropy is extreme, or puts it above the mobility for every choice of axes. The ballistic conductance is per area of the named plane. x lies along a, y in the plane of a and b, and z at right angles to both.", "tests": "Our tests, as shares of a Hall tensor's largest component (or of 0.5e-10 m³/C, if that is more), for assumed scattering: in the main method, finer meshes and sheets moved about 4,000 metals' tensors at 0 K by a median 0.3%, about one in 100 by over 10%, and the worst by 56%. Our own sum over the triangles stands in for the orbits where the usual sheets failed, where ρλ differs over tenfold between directions, or where the tensors at 0 and 295 K lie very far apart. In PBEsol, VASP with BoltzTraP2 repeated 131 cells of up to 8 atoms within a median 2.5% for equal paths and 5% for equal times, though a tenth were over about 20% off, and the worst 73%. The finer settings moved the mean transverse magnetoresistance at 100 T nm by a median 0.3% of itself and up to 20%, where it's over 0.001%. HSE06's k-mesh is twice as coarse as the others', and neither it nor the phonons' meshes were tested.", "lab_check": "Our Hall coefficients missed their lab check, which was fixed beforehand for equal paths. In 15 nonmagnetic compounds at room temperature, two of them silicides and none an aluminide, the main method's differed from the measured ones by a median 59%, with one sign wrong, and 5 of 14 elements' signs were wrong too. For equal times the compounds' differed by 57%, with no sign wrong. With the phonons' own scattering they differed by 39%, with no sign wrong, in the 14 that gave a value. Most of the measurements are of films or were read off figures, and three doubtful ones were left out. Other studies of three of our worst misses, which we looked for only afterwards, differ from those used by up to tenfold and lie nearer to ours, so these figures may overstate our errors up to twofold.", "series": ["Crystals in Pmn2_1 with 2+2 Ta, 2+2+2+2+2+2+2+2 Te and 2+2 X in the primitive cell: Hall coefficients"], "doubts": ["Dispersion may matter to its structure, and was left out, so any weakly bound layers or chains may lie too far apart.", "Some of these results are doubtful; see the notes after them."], "with_the_phonons'_scattering": "Its phonons weren't calculated, so its stability is unchecked too.", "Hall_coefficient_at_295_K_for_assumed_scattering_1e-10_m3_C": {"r²SCAN": {"equal_mean_free_paths": {"field along a": 45.9, "field along b": 10.1, "field along c": -1.75, "mean": 18.1}, "equal_relaxation_times": {"field along a": 66.6, "field along b": 17.0, "field along c": 0.862, "mean": 28.1}}, "PBEsol": {"equal_mean_free_paths": {"field along a": 40.7, "field along b": 9.69, "field along c": 3.52, "mean": 18.0}, "equal_relaxation_times": {"field along a": 60.9, "field along b": 17.1, "field along c": 5.3, "mean": 27.8}}, "LAK": {"equal_mean_free_paths": {"field along a": 44.4, "field along b": 3.09, "field along c": -0.27, "mean": 15.7}, "equal_relaxation_times": {"field along a": 69.9, "field along b": 13.4, "field along c": -3.2, "mean": 26.7}}, "HSE06": {"equal_mean_free_paths": {"field along a": 70.8, "field along b": -1.76, "field along c": -0.961, "mean": 22.7}, "equal_relaxation_times": {"field along a": 86.2, "field along b": 7.23, "field along c": -8.75, "mean": 28.2}}, "r²SCAN with spin–orbit coupling": {"equal_mean_free_paths": {"field along a": 34.3, "field along b": 5.1, "field along c": 6.95, "mean": 15.5}, "equal_relaxation_times": {"field along a": 58.8, "field along b": 12.9, "field along c": 9.36, "mean": 27.0}}}, "its_mean_for_equal_paths": {"sign": "All 5 methods with a value have it positive, though they share that assumption.", "range_across_methods_1e-10_m3_C": 7.2, "as_percent_of_their_mean_size": 40.0}, "from_that_mean": {"r²SCAN": {"sign": "as of holes", "Hall_density_1e22_per_cm3": 0.345, "Hall_density_per_atom": 0.094, "Hall_mobility_for_each_nm_of_path_cm2_V_s": 3.62}, "PBEsol": {"sign": "as of holes", "Hall_density_1e22_per_cm3": 0.348, "Hall_density_per_atom": 0.0946, "Hall_mobility_for_each_nm_of_path_cm2_V_s": 3.47}, "LAK": {"sign": "as of holes", "Hall_density_1e22_per_cm3": 0.397, "Hall_density_per_atom": 0.108, "Hall_mobility_for_each_nm_of_path_cm2_V_s": 3.16}, "HSE06": {"sign": "as of holes", "Hall_density_1e22_per_cm3": 0.275, "Hall_density_per_atom": 0.0749}, "r²SCAN with spin–orbit coupling": {"sign": "as of holes", "Hall_density_1e22_per_cm3": 0.404, "Hall_density_per_atom": 0.11, "Hall_mobility_for_each_nm_of_path_cm2_V_s": 2.85}}, "by_band_in_r²SCAN_for_equal_paths": {"about": "The bands near the Fermi level, upwards in energy, but for those with next to no part. Two that a screw axis sticks together on a face of the zone count as one.", "bands": [{"percent_of_the_conductivity": 0.3, "part_of_the_mean_Hall_coefficient_1e-10_m3_C": 0.793}, {"percent_of_the_conductivity": 32.6, "part_of_the_mean_Hall_coefficient_1e-10_m3_C": 11.0}, {"percent_of_the_conductivity": 36.6, "part_of_the_mean_Hall_coefficient_1e-10_m3_C": 6.51}, {"percent_of_the_conductivity": 30.4, "part_of_the_mean_Hall_coefficient_1e-10_m3_C": -0.209}]}, "magnetoresistance": {"about": "The rise of the resistivity in a field, in % and to no finer than 0.001, for equal paths. It depends only on the field times the path. A mean is over fields and currents along x, y and z. These values have no lab check.", "transverse_mean": {"r²SCAN": {"100 T nm": 2.9, "1000 T nm": 93.0}, "PBEsol": {"100 T nm": 2.6, "1000 T nm": 88.0}, "LAK": {"100 T nm": 2.8, "1000 T nm": 96.0}, "HSE06": {"100 T nm": 2.5, "1000 T nm": 100.0}, "r²SCAN with spin–orbit coupling": {"100 T nm": 3.1, "1000 T nm": 110.0}}, "longitudinal_mean": {"r²SCAN": {"100 T nm": 1.4, "1000 T nm": 23.0}, "PBEsol": {"100 T nm": 1.2, "1000 T nm": 20.0}, "LAK": {"100 T nm": 1.4, "1000 T nm": 24.0}, "HSE06": {"100 T nm": 1.3, "1000 T nm": 27.0}, "r²SCAN with spin–orbit coupling": {"100 T nm": 1.1, "1000 T nm": 13.0}}, "in_r²SCAN_at_100_T_nm": {"field along x": {"current along x": 0.16, "current along y": 2.7, "current along z": 1.2}, "field along y": {"current along x": 0.66, "current along y": 2.4, "current along z": 3.5}, "field along z": {"current along x": 0.97, "current along y": 8.5, "current along z": 1.7}}}, "Fermi_surface": {"r²SCAN": {"rho_lambda_1e-16_ohm_m2": {"along a": 22.0, "along b": 116.0, "along c": 168.0, "mean": 49.9}, "mean_speed_1e5_m_s": 2.75, "ballistic_conductance_1e15_S_m2": {"(001)": 0.0614, "(100)": 0.254, "(010)": 0.0892, "(110)": 0.245, "(101)": 0.246, "(011)": 0.0835, "(111)": 0.237}}, "PBEsol": {"rho_lambda_1e-16_ohm_m2": {"along a": 23.3, "along b": 116.0, "along c": 155.0, "mean": 51.7}, "mean_speed_1e5_m_s": 2.57, "ballistic_conductance_1e15_S_m2": {"(001)": 0.0624, "(100)": 0.242, "(010)": 0.0868, "(110)": 0.233, "(101)": 0.234, "(011)": 0.0832, "(111)": 0.226}}, "LAK": {"rho_lambda_1e-16_ohm_m2": {"along a": 21.2, "along b": 130.0, "along c": 183.0, "mean": 49.8}, "mean_speed_1e5_m_s": 2.97, "ballistic_conductance_1e15_S_m2": {"(001)": 0.0591, "(100)": 0.261, "(010)": 0.0842, "(110)": 0.251, "(101)": 0.252, "(011)": 0.0788, "(111)": 0.243}}, "HSE06": {"rho_lambda_1e-16_ohm_m2": {"along a": 20.4, "along b": 208.0, "along c": 204.0, "mean": 51.0}, "mean_speed_1e5_m_s": 3.87, "ballistic_conductance_1e15_S_m2": {"(001)": 0.0569, "(100)": 0.266, "(010)": 0.0649, "(110)": 0.255, "(101)": 0.257, "(011)": 0.0647, "(111)": 0.247}}, "r²SCAN with spin–orbit coupling": {"rho_lambda_1e-16_ohm_m2": {"along a": 22.6, "along b": 140.0, "along c": 249.0, "mean": 54.2}, "mean_speed_1e5_m_s": 2.76, "ballistic_conductance_1e15_S_m2": {"(001)": 0.0474, "(100)": 0.242, "(010)": 0.0764, "(110)": 0.233, "(101)": 0.234, "(011)": 0.0699, "(111)": 0.226}}}, "at_0_K": {"Hall_coefficient_1e-10_m3_C": {"r²SCAN": {"equal_mean_free_paths": {"field along a": 24.7, "field along b": 11.3, "field along c": -1.71, "mean": 11.4}, "equal_relaxation_times": {"field along a": 56.5, "field along b": 18.2, "field along c": -2.62, "mean": 24.0}}, "PBEsol": {"equal_mean_free_paths": {"field along a": 31.1, "field along b": 11.7, "field along c": 0.999, "mean": 14.6}, "equal_relaxation_times": {"field along a": 53.6, "field along b": 18.0, "field along c": 5.02, "mean": 25.6}}, "LAK": {"equal_mean_free_paths": {"field along a": 22.1, "field along b": 2.0, "field along c": -2.84, "mean": 7.08}, "equal_relaxation_times": {"field along a": 66.6, "field along b": 15.1, "field along c": -1.73, "mean": 26.7}}, "HSE06": {"equal_mean_free_paths": {"field along a": 75.7, "field along b": -2.29, "field along c": -1.58, "mean": 24.0}, "equal_relaxation_times": {"field along a": 89.4, "field along b": 7.14, "field along c": -8.83, "mean": 29.2}}, "r²SCAN with spin–orbit coupling": {"equal_mean_free_paths": {"field along a": 39.1, "field along b": -1.49, "field along c": 0.271, "mean": 12.6}, "equal_relaxation_times": {"field along a": 58.3, "field along b": 12.0, "field along c": 13.5, "mean": 27.9}}}, "largest_change_of_a_component_with_finer_meshes_and_sheets_in_r²SCAN": {"equal_mean_free_paths": {"1e-10_m3_C": 0.15, "percent_of_the_largest_component": 0.6}, "equal_relaxation_times": {"1e-10_m3_C": 0.28, "percent_of_the_largest_component": 0.5}}}, "copper_calculated_likewise": {"Hall_coefficient_at_295_K_1e-10_m3_C": {"with_the_phonons'_scattering": {"r²SCAN": -0.399, "PBEsol": -0.389, "RPBE": -0.477}, "equal_mean_free_paths": {"r²SCAN": -0.357, "PBEsol": -0.358, "LAK": -0.35, "HSE06": -0.375}, "equal_relaxation_times": {"r²SCAN": -0.452, "PBEsol": -0.453, "LAK": -0.444, "HSE06": -0.472}}, "transverse_magnetoresistance_at_100_T_nm_percent": {"r²SCAN": 0.027, "PBEsol": 0.027, "LAK": 0.027, "HSE06": 0.028}}, "structure_in_r²SCAN": {"conventional_cell": {"lengths_A": [3.7389, 12.5669, 13.8985], "angles_deg": [90.0, 90.0, 90.0]}, "primitive_vectors_A": [[3.7389, 0.0, 0.0], [0.0, 12.5669, 0.0], [0.0, 0.0, 13.8985]], "fractional_sites": [["Ru", 0.0, 0.0344, 0.9998], ["Ru", 0.5, 0.9656, 0.4998], ["Ru", 0.0, 0.2687, 0.4865], ["Ru", 0.5, 0.7313, 0.9865], ["Ta", 0.0, 0.5493, 0.0013], ["Ta", 0.5, 0.4507, 0.5013], ["Ta", 0.0, 0.7821, 0.4877], ["Ta", 0.5, 0.2179, 0.9877], ["Te", 0.0, 0.0757, 0.3978], ["Te", 0.5, 0.9243, 0.8978], ["Te", 0.0, 0.168, 0.8496], ["Te", 0.5, 0.832, 0.3496], ["Te", 0.0, 0.3397, 0.0984], ["Te", 0.5, 0.6603, 0.5984], ["Te", 0.0, 0.4001, 0.6394], ["Te", 0.5, 0.5999, 0.1394], ["Te", 0.0, 0.5725, 0.3926], ["Te", 0.5, 0.4275, 0.8926], ["Te", 0.0, 0.6883, 0.8551], ["Te", 0.5, 0.3117, 0.3551], ["Te", 0.0, 0.8413, 0.0875], ["Te", 0.5, 0.1587, 0.5875], ["Te", 0.0, 0.9237, 0.6311], ["Te", 0.5, 0.0763, 0.1311]]}, "notes_on_the_results": {"doubts": ["In HSE06 the program warned of a possible lower state, with a gap or unpaired spins, though true metals can get that warning too. None was searched for.", "For a field along at least one axis, the Hall coefficient's sign depends on the scattering.", "In r²SCAN its ρλ differs 7.6-fold between directions, so a polycrystal's Hall coefficient can lie far from this mean."]}, "run_times": ["r²SCAN relaxation of the crystal, with a search for lower electronic states, in our DFT code (24 atoms): 531 s on 32 vCPUs (AMD EPYC).", "r²SCAN Fermi sheets at 295 K, with their orbits in a magnetic field, in our DFT code (24 atoms): 310 s on 16 vCPUs (Intel Xeon).", "r²SCAN Fermi sheets at 0 K, with their orbits in a magnetic field, in our DFT code, 2 runs (24 atoms): 226 to 235 s each on 16 vCPUs (AMD EPYC, Intel Xeon).", "PBEsol Fermi sheets at 295 K, with their orbits in a magnetic field, in our DFT code (24 atoms): 237 s on 16 vCPUs (Intel Xeon).", "PBEsol Fermi sheets at 0 K, with their orbits in a magnetic field, in our DFT code (24 atoms): 107 s on 16 vCPUs (AMD EPYC).", "LAK Fermi sheets at 295 K, with their orbits in a magnetic field, in our DFT code (24 atoms): 171 s on 16 vCPUs (AMD EPYC).", "LAK Fermi sheets at 0 K, with their orbits in a magnetic field, in our DFT code (24 atoms): 172 s on 16 vCPUs (Intel Xeon).", "HSE06 Fermi sheets at 295 K, with their orbits in a magnetic field, in our DFT code (24 atoms): 739 s on 16 vCPUs (Intel Xeon).", "HSE06 Fermi sheets at 0 K, with their orbits in a magnetic field, in our DFT code (24 atoms): 913 s on 16 vCPUs (Intel Xeon).", "r²SCAN with spin–orbit coupling Fermi sheets at 295 K, with their orbits in a magnetic field, in our DFT code, in which at least one calculation stopped for want of memory: 818 s on 16 vCPUs (AMD EPYC).", "r²SCAN with spin–orbit coupling Fermi sheets at 295 K, with their orbits in a magnetic field, in our DFT code (24 atoms): 495 s on 16 vCPUs (Intel Xeon).", "r²SCAN with spin–orbit coupling Fermi sheets at 0 K, with their orbits in a magnetic field, in our DFT code (24 atoms): 817 s on 16 vCPUs (Intel Xeon).", "r²SCAN Fermi sheets at 295 K, for the sum over their triangles, in our DFT code (24 atoms): 308 s on 16 vCPUs (AMD EPYC).", "PBEsol Fermi sheets at 295 K, for the sum over their triangles, in our DFT code (24 atoms): 603 s on 16 vCPUs (Intel Xeon).", "LAK Fermi sheets at 295 K, for the sum over their triangles, in our DFT code (24 atoms): 407 s on 16 vCPUs (AMD EPYC).", "HSE06 Fermi sheets at 295 K, for the sum over their triangles, in our DFT code (24 atoms): 2,449 s on 16 vCPUs (Intel Xeon).", "r²SCAN with spin–orbit coupling Fermi sheets at 295 K, for the sum over their triangles, in our DFT code, in which at least one calculation stopped for want of memory: 298 s on 16 vCPUs (Intel Xeon 6975P-C).", "r²SCAN with spin–orbit coupling Fermi sheets at 295 K, for the sum over their triangles, in our DFT code (24 atoms): 3,009 s on 32 vCPUs (Intel Xeon).", "r²SCAN Fermi sheets at 0 K, for the sum over their triangles, in our DFT code (24 atoms): 325 s on 16 vCPUs (Intel Xeon)."]}